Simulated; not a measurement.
{"formula": "ZnVF6", "space_group": "P-1", "property": "Bader charges", "method": {"name": "r²SCAN+U (U = 1 eV on V), with Bader's analysis of the density", "program": "our DFT code", "known_error": "In our tests on over 100 crystals, our DFT code's and VASP's mean charges of an element differed by 0.01 e in the median, and by about 0.3 e at most, in perchlorates, where our DFT code's match a calculation with all the electrons."}, "notes": ["A Bader charge is not an oxidation state: in a salt it's usually smaller, and in an alloy it also counts how the atoms share the space.", "Our own script averages the atoms' charges, and gives any maximum of the density on a bond between two like atoms of a non-metal or metalloid to those atoms.", "The remaining notes are on the crystal's structure and ground state.", "In our tests on five chlorides and bromides, the gap in r²SCAN with a U was up to 1.5 eV too narrow. We have tested no fluoride, whose gap may be several eV too narrow.", "r²SCAN+U can choose the wrong magnetic order, or give one to a crystal that really has none.", "A U can give moments to a compound with one d electron that really has none, as it does the metal SrVO₃, and VO₂, whose ions really pair.", "With a U, an order of the d orbitals can distort a crystal far more than it really does."], "caution": "The crystal's structure or ground state is in some doubt; see the notes after the results.", "values": {"mean_charges_e": {"Zn": 1.58, "V": 2.47, "F": -0.67}, "mean_basin_volumes_Å3": {"Zn": 8.4, "V": 6.5, "F": 13.9}}, "structure": {"cell": {"a": 5.01, "b": 5.016, "c": 5.332, "alpha": 62.79, "beta": 62.13, "gamma": 60.52}, "sites": [["Zn", "1a", 0, 0, 0], ["V", "1h", 0.5, 0.5, 0.5], ["F", "2i", 0.1365, 0.7385, 0.7426], ["F", "2i", 0.268, 0.6219, 0.2577], ["F", "2i", 0.3834, 0.1448, 0.7347]], "relaxed_in": "r²SCAN+U (U = 1 eV on V)", "starting_structure": "a calculated one from the Materials Project"}, "ground_state": {"method": "r²SCAN+U", "program": "our DFT code", "energy_above_hull_meV_per_atom": 0, "magnetic_order": "ferromagnetic", "kind_of_order_is_decided_in_this_method": false}, "notes_on_the_results": {"notes": ["The remaining notes are on the crystal's structure and ground state.", "The crystal's relaxation began in space group R-3 with 8 atoms in the primitive cell, and didn't keep that symmetry.", "The magnetic order is undecided, since the lowest states are too close to rank with confidence.", "The gap depends on the order: in r²SCAN+U and on the same k-points, another state, with opposed spins and no net moment, has a gap that is 0.06 eV wider."]}, "run_times": {"this_property": ["Our DFT code, r²SCAN+U single point with Bader charges (8 atoms, 448 k-points, spin-polarised): 28 s on 16 vCPUs (AMD EPYC)."]}}